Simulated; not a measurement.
{"formula": "CsEuP4O12", "space_group": "P2_1/c", "property": "magnetic ground state among collinear orders", "method": {"name": "r²SCAN", "program": "dft", "known_error": "On compounds whose moments are Eu's in our tests, it told rightly whether a magnet has a net moment or is an antiferromagnet in 40 of 65, gave a net moment to 25 of the 51 antiferromagnets, and gave moments to all 6 that have no magnetic order. Its competing phases and elements may have used any of our builds. Put on one zero, their energies agreed within 0.13 meV per atom in nine of ten, but about one magnetic run in fifty ended in another state."}, "notes": ["The moments are spins alone, and a site's is that within a sphere whose radius is about 0.4 of its atom's shortest bond.", "r²SCAN puts Eu's filled 4f levels too high, which narrows the gap of a compound of divalent Eu or closes it, and its volume can be 5% too small. It also binds trivalent Eu too weakly, by about 0.6 eV for each Eu atom beyond its usual error, in our test against measurement.", "Beside the open 4f shell of trivalent Ce, Eu or Yb, the gap in r²SCAN usually opens at the 4f levels, and was 4 to 8 times too narrow in our tests on five oxides."], "caution": "Some of these results are doubtful; see the notes after them.", "values": {"magnetic_order": "ferromagnetic", "kind_of_order_is_decided_in_this_method": false, "net_moment_μB_per_formula_unit": 6.0, "magnetisation_T": 0.28, "site_moments_μB": {"Eu": 5.93}, "list_of_orders": [{"order": "parallel spins", "energy_meV_per_magnetic_atom": 0}, {"order": "spins opposed in none of the Eu–Eu pairs at 5.76 Å, none at 6.41 Å, none at 6.49 Å and all at 7.35 Å", "energy_meV_per_magnetic_atom": 0.1}, {"order": "spins opposed in none of the Eu–Eu pairs at 5.76 Å, all at 6.41 Å, half at 6.49 Å and half at 7.35 Å", "energy_meV_per_magnetic_atom": 0.2}, {"order": "spins opposed in all of the Eu–Eu pairs at 5.76 Å, all at 6.41 Å, all at 6.49 Å and none at 7.35 Å", "energy_meV_per_magnetic_atom": 0.2}]}, "structure": {"cell": {"a": 10.412, "b": 8.983, "c": 12.955, "beta": 123.75}, "sites": [["Cs", "4e", 0.2241, 0.0621, 0.0408], ["Eu", "4e", 0.3172, 0.7255, 0.8182], ["P", "4e", 0.0312, 0.0283, 0.2851], ["P", "4e", 0.1999, 0.6058, 0.0259], ["P", "4e", 0.3258, 0.1744, 0.3667], ["P", "4e", 0.3857, 0.0931, 0.7413], ["O", "4e", 0.0436, 0.5432, 0.9046], ["O", "4e", 0.0767, 0.5819, 0.7247], ["O", "4e", 0.1242, 0.5968, 0.2939], ["O", "4e", 0.1594, 0.1583, 0.3467], ["O", "4e", 0.1627, 0.7085, 0.096], ["O", "4e", 0.2666, 0.0496, 0.5991], ["O", "4e", 0.2787, 0.2075, 0.757], ["O", "4e", 0.3001, 0.6624, 0.9861], ["O", "4e", 0.3707, 0.0332, 0.3346], ["O", "4e", 0.4209, 0.5388, 0.3225], ["O", "4e", 0.4287, 0.2457, 0.4897], ["O", "4e", 0.4832, 0.6773, 0.7459]], "relaxed_in": "r²SCAN", "starting_structure": "a measured one from the Crystallography Open Database"}, "ground_state": {"method": "r²SCAN", "program": "dft", "energy_above_hull_meV_per_atom": 0}, "notes_on_the_results": {"notes": ["By their coarse meshes of k-points, the list's energies can be several meV off.", "The lowest orders that were compared lie within 1 meV per magnetic atom of each other, so in this method the crystal would order only below about 10 K, if at all, unless other pairs of spins couple more strongly.", "Its Eu has a moment of about 6 μB, which marks it as trivalent, or nearly so. The real trivalent ion has no moment in its ground state, since its orbital moment, which is left out here, cancels its spin. r²SCAN also puts its one empty majority-spin 4f level at or just above the Fermi level, which closes any real gap or makes it far too narrow.", "The magnetic order is undecided, since the lowest states are too close to rank with confidence. One of them has opposed spins and no net moment, and the values are for another.", "This is the lowest state found from 11 collinear starts. The list's distances and energies, per Eu, are from rougher runs with fewer k-points, on the structure relaxed from parallel spins. In the rougher runs, an opposed order at +0.4 meV per Eu has a gap in r²SCAN that is 0.08 eV wider than parallel spins'. The list leaves out further states, from +0.3 up."]}}